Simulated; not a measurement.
{"film": "amorphous In–Zn oxide (In:Zn = 2:1)", "defect": "an added H₂ molecule", "method": "Plane-wave PAW DFT in our DFT code, at the one k-point (¼, ¼, ¼) and at the film's own fixed lattice. r²SCAN found the structures, with the middle of a smooth cutoff at 330 eV in the searches and then at 540 eV. HSE06, DD-PBE0 and HISS are single points at those structures, at 510 eV. DD-PBE0 has 1/ε∞ = 0.246 of exact exchange, by the film's calculated ε∞, and HISS is a double range-separated hybrid. An even number of electrons was relaxed without spin, and then tested for a lower magnetic state in r²SCAN, but in the hybrids only at saddles with a narrow gap. \"HSE06, relaxed\" is no single point, but has each structure converged again in HSE06. At each charge DFT relaxed starting structures about the site, and for a full shell that stayed there a learned potential proposed more. The lowest form at the site was taken, which needn't be the lowest in the cell. Where hops were searched, it then settled, step by step, into any lower minimum that it reaches with its electrons kept, either over less than 0.2 eV or, if that minimum is no hop away, by a way no higher than its lowest hop. Values are for the settled form unless they say otherwise. Only intact H₂ was searched, and a split pair may lie lower. Its turning is treated as a harmonic vibration, which is crude in a wide void. A formation energy has the Fermi level at the conduction edge, counts O from ½O₂ and H from ½H₂ at rest, and has Kumagai and Oba's correction for a charge's images. A level (q/q′) is the Fermi level at which those charges tie. Levels are counted from the same method's conduction edge in the perfect cell, with its atoms at rest, so a negative one is in the gap and a positive one in the band. A hop moves an O or H by over 1.5 Å to another site, or changes what an H is bonded to. It keeps any trapped electrons at every minimum and saddle on its way, and in r²SCAN has a barrier back of at least 0.15 eV. Its barrier is r²SCAN's highest saddle over the start, with no zero-point energy or correction for images. Where it has several, those within 0.1 eV of that one were tested too, and some lower ones, as where its prefactor is large. Its rate adds the waiting time over any of them that lengthens the wait by a quarter or more in some method. An untested one may still be the slowest. A rate is along that one way, and counts no time in any minimum but the start. A hop's end may fall further. A single hop may be undone, so these aren't the activation energies of diffusion. Rates are from harmonic transition-state theory with quantum modes and no thermal expansion, times Skodje and Truhlar's tunnelling factor for a parabolic barrier. A prefactor is one saddle's rate divided by exp(−barrier/kT), so it includes the zero-point energy, which the barrier leaves out. Every method's rate has r²SCAN's prefactor, in which any other mode within 15 cm⁻¹ of zero counts as 15. A site that has no such form, as one that traps nothing, has no value. A hop is a site's lowest of its sort in r²SCAN, even where the defect would sooner ionise. A site has no value where none of that sort was converged, and may have none where its search suggests a lower one, so those that have one needn't be typical. Nor has it one in a method in which the hop is shallow, with a filled level at its start or a counted saddle over the conduction edge or within 0.3 eV of it. Two sites of a cell that give the same values, as where they lead to one form, count once. Each quantity is over the sites that have it in all the methods shown, and a method that lacks over a fifth of its sites isn't shown. Sites are grouped by the metals about the vacant site, the hydroxyl's O or the hydride, and for a level about the O that was taken out.", "film's_making": "The film is modelled by 8 cubic, periodic and stoichiometric cells of 168 atoms, with no surface and no hydrogen of their own. A learned potential cooled each from a melt, at 30 K/ps from 1,900 to 700 K, at no pressure. Most compositions were cooled more slowly, but those like this one then tend to crystallise. r²SCAN relaxed the cells to zero pressure, though a cube keeps a shear stress of about 1 GPa, and aged them: it put a vacancy (neutral, and +2) or a proton at each O, or a hydride beside each metal atom, relaxed, undid that and relaxed again, and kept any form that was over 0.04 eV lower with no O–O or metal–metal bond. A wider search can still find lower ones. A sputtered or ALD film isn't made so, and its structure may differ.", "known_errors": {"levels": "At 34 sites r²SCAN's search was repeated with twice the effort and another seed. Of their 60 forms, 49 kept their energy within 0.05 eV. Seven came out lower, by up to 0.4 eV (about 30% of r²SCAN's gap), and four higher, by up to 0.75. Forms in five compositions were relaxed again in cells eight times as large, in r²SCAN at the lower cutoff and with no new search. Some bare vacancies then gave their electrons to the band, and fell by 0.4 to 1.5 eV (30% of r²SCAN's gap or more), so the small cell can hold forms that a film wouldn't. They were all three neutral ones whose filled level lay within 0.3 eV of the conduction edge, three of 13 from there to 0.7, and seven of nine at +1 within 0.6, but none of 13 deeper forms. With electrons kept at the defect, 39 levels moved by 0.05 eV (root mean square; 4% of that gap), and 81 formation energies by 0.06, but 20 others, in which more than five atoms move over 0.5 Å, by 0.18 (15%). At the same structures, 16 r²SCAN levels differed in VASP by 0.04 eV, and 40 formation energies by 0.07 (root mean squares; 3 and 5% of the gap). From each method's conduction edge, 29 levels lay on average 0.57 eV higher in r²SCAN than in the RPA with G₀W₀'s edge, and 0.40 higher in HSE06 (19 and 14% of G₀W₀'s gap). DD-PBE0's and HISS's differed from the RPA's by 2 and 5% of it (root mean squares), though their gaps are 17% wider.", "hops": "At 34 sites r²SCAN's search was repeated with twice the effort and another seed. Of their 50 lowest barriers, 37 stayed within 0.05 eV. The rest moved by a median of 24%, and three several-fold, mostly as the defect began in another form. At the full cutoff and with opposite finite differences, 12 hops' r²SCAN prefactors moved by 0.08 of a decade (root mean square; 20%), but the harmonic approximation itself wasn't tested. Converged again in cells eight times as large, in r²SCAN at the lower cutoff, 61 barriers moved by 0.10 eV (root mean square; 12% of their mean), and most where the defect rearranges the film widely. Nine more had saddles whose filled level lay over r²SCAN's conduction edge or within 0.3 eV of it, and at least four of those ionised. Even with their electrons kept at the defect, the nine fell by 25% on average (17% in HSE06 at those structures), and two by over 75%. At the same structures, 31 r²SCAN barriers differed in VASP by 0.05 eV (root mean square; 6%). Against the RPA at the same structures, 36 barriers of defects with H were on average 12% lower in r²SCAN, and 7 to 8% in HSE06 and DD-PBE0, while HISS's scattered by 12%. For 24 of bare vacancies, the root mean square difference was 5% in HSE06 and DD-PBE0, 10% in r²SCAN and 14% in HISS."}, "lab_check": {"levels": "We found no measured energy of H₂ in such a film, so that is unchecked. In crystalline ZnO, r²SCAN's harmonic H–H stretch was 1.4% under the one that measured lines imply.", "hops": "We found no measured barrier or rate that is known to be this defect's, so these values are unchecked. Models of films' anneals and transistors' drift that were built on like calculations have missed their tests against measurements."}, "density_g/cm³": 6.48, "sites": "8 in 8 cells, each chosen beside its cell's widest void", "mean_gap_eV": {"r²SCAN": 0.86, "HSE06": 1.9, "DD-PBE0": 2.55, "HISS": 2.78, "HSE06, relaxed": 1.98}, "the formation energy at charge 0, where H₂ splits as it settles, in eV": {"sites": 4, "mean": {"r²SCAN": -0.18, "HSE06": -0.2, "DD-PBE0": -0.2, "HISS": -0.31, "HSE06, relaxed": -0.18}, "standard_deviation": {"r²SCAN": 0.28, "HSE06": 0.24, "DD-PBE0": 0.24, "HISS": 0.2, "HSE06, relaxed": 0.28}, "least": {"r²SCAN": -0.43, "HSE06": -0.41, "DD-PBE0": -0.42, "HISS": -0.47, "HSE06, relaxed": -0.41}, "most": {"r²SCAN": 0.21, "HISS": -0.02, "HSE06, relaxed": 0.21}}, "the formation energy at charge 0, where H₂ stays whole, in eV": {"sites": 4, "mean": {"r²SCAN": 0.25, "HSE06": 0.36, "DD-PBE0": 0.35, "HISS": 0.27, "HSE06, relaxed": 0.36}, "standard_deviation": {"r²SCAN": 0.06, "HSE06": 0.06, "DD-PBE0": 0.06, "HISS": 0.07, "HSE06, relaxed": 0.05}, "least": {"r²SCAN": 0.2, "HSE06": 0.31, "DD-PBE0": 0.3, "HISS": 0.18, "HSE06, relaxed": 0.31}, "most": {"r²SCAN": 0.33, "HSE06": 0.43, "DD-PBE0": 0.42, "HISS": 0.34, "HSE06, relaxed": 0.43}}, "the barrier of the lowest hop found at charge 0 (from one H on metal and a hydroxyl to H₂), in eV": {"sites": 4, "mean": {"r²SCAN": 0.59, "HSE06": 0.7, "DD-PBE0": 0.7, "HISS": 0.77, "HSE06, relaxed": 0.71}, "standard_deviation": {"r²SCAN": 0.3, "HSE06": 0.32, "DD-PBE0": 0.32, "HISS": 0.35, "HSE06, relaxed": 0.32}, "least": {"r²SCAN": 0.22, "HSE06": 0.29, "DD-PBE0": 0.29, "HISS": 0.33, "HSE06, relaxed": 0.3}, "most": {"r²SCAN": 0.95, "HSE06": 1.09, "DD-PBE0": 1.08, "HISS": 1.19, "HSE06, relaxed": 1.09}}, "log10 of the rate per second of the lowest hop found at charge 0 (from one H on metal and a hydroxyl to H₂), at 100 °C": {"sites": 4, "mean": {"r²SCAN": 6.1, "HSE06": 4.6, "DD-PBE0": 4.6, "HISS": 3.7, "HSE06, relaxed": 4.5}, "standard_deviation": {"r²SCAN": 4.1, "HSE06": 4.5, "DD-PBE0": 4.5, "HISS": 4.8, "HSE06, relaxed": 4.5}}, "log10 of the rate per second of the lowest hop found at charge 0 (from one H on metal and a hydroxyl to H₂), at 250 °C": {"sites": 4, "mean": {"r²SCAN": 8.1, "HSE06": 7.1, "DD-PBE0": 7.1, "HISS": 6.4, "HSE06, relaxed": 7.0}, "standard_deviation": {"r²SCAN": 2.9, "HSE06": 3.1, "DD-PBE0": 3.1, "HISS": 3.4, "HSE06, relaxed": 3.1}}, "log10 of the rate per second of the lowest hop found at charge 0 (from one H on metal and a hydroxyl to H₂), at 400 °C": {"sites": 4, "mean": {"r²SCAN": 9.2, "HSE06": 8.4, "DD-PBE0": 8.4, "HISS": 7.9, "HSE06, relaxed": 8.4}, "standard_deviation": {"r²SCAN": 2.2, "HSE06": 2.4, "DD-PBE0": 2.4, "HISS": 2.6, "HSE06, relaxed": 2.4}, "note": "At 1 of the 8 sites the hop is too fast for the theory in some method, and the mean takes its formula's rate all the same, up to kT/h."}, "the barrier of the lowest hop found at charge 0 (from H₂ to one H on metal and a hydroxyl), in eV": {"sites": 4, "mean": {"r²SCAN": 0.54, "HSE06": 0.52, "DD-PBE0": 0.53, "HISS": 0.61, "HSE06, relaxed": 0.53}, "standard_deviation": {"r²SCAN": 0.14, "HSE06": 0.11, "DD-PBE0": 0.11, "HISS": 0.1, "HSE06, relaxed": 0.11}, "least": {"r²SCAN": 0.43, "HSE06": 0.44, "DD-PBE0": 0.45, "HISS": 0.5, "HSE06, relaxed": 0.44}, "most": {"r²SCAN": 0.72, "HSE06": 0.68, "DD-PBE0": 0.68, "HISS": 0.74, "HSE06, relaxed": 0.69}}, "log10 of the rate per second of the lowest hop found at charge 0 (from H₂ to one H on metal and a hydroxyl), at 100 °C": {"sites": 4, "mean": {"r²SCAN": 5.5, "HSE06": 5.7, "DD-PBE0": 5.6, "HISS": 4.6, "HSE06, relaxed": 5.7}, "standard_deviation": {"r²SCAN": 1.9, "HSE06": 1.6, "DD-PBE0": 1.6, "HISS": 1.3, "HSE06, relaxed": 1.7}}, "log10 of the rate per second of the lowest hop found at charge 0 (from H₂ to one H on metal and a hydroxyl), at 250 °C": {"sites": 4, "mean": {"r²SCAN": 7.4, "HSE06": 7.5, "DD-PBE0": 7.4, "HISS": 6.7, "HSE06, relaxed": 7.5}, "standard_deviation": {"r²SCAN": 1.4, "HSE06": 1.2, "DD-PBE0": 1.2, "HISS": 1.0, "HSE06, relaxed": 1.3}}, "log10 of the rate per second of the lowest hop found at charge 0 (from H₂ to one H on metal and a hydroxyl), at 400 °C": {"sites": 4, "mean": {"r²SCAN": 8.3, "HSE06": 8.5, "DD-PBE0": 8.4, "HISS": 7.8, "HSE06, relaxed": 8.4}, "standard_deviation": {"r²SCAN": 1.1, "HSE06": 1.0, "DD-PBE0": 1.0, "HISS": 0.8, "HSE06, relaxed": 1.1}}}